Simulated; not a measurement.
{"formula": "Ti2NiPtSn2", "space_group": "Pm", "property": "Mössbauer parameters", "of": {"nucleus": "119Sn"}, "method": {"name": "r²SCAN", "program": "dft", "known_error": "In our tests its isomer shifts missed 27 measured ones by 0.12 mm/s on average, and its splittings were typically a quarter off, and too large for tin(II)."}, "notes": ["The parameters are for atoms at rest. Velocities are for the γ ray of 23.87 keV. The splitting has the sign of eQVzz, for the excited level's tabulated quadrupole moment Q of −132 mb (Stone, IAEA, INDC(NDS)-0833, 2021). A site's number counts its element's sites in the structure's order.", "The isomer shift is against CaSnO₃ or SnO₂, from the density at the nucleus by a straight line that is fitted to the measured shifts of 27 sites. How well it ranks similar crystals hasn't been tested.", "Spin–orbit coupling is left out, which can move the gradients at and beside Pt and Sn. In our tests it moved some heavy elements' by next to nothing, and Bi's in Bi₂Se₃ by over half.", "Where the asymmetry is near 1, the signs and Vzz's axis say little.", "The remaining notes are on the crystal's structure and ground state.", "In an intermetallic compound, boride, carbide or silicide of a transition metal, the gap in r²SCAN can be too wide as well as too narrow."], "values": {"sites": {"Sn1": {"isomer_shift_mm_per_s": 1.47, "quadrupole_splitting_mm_per_s": 0.12, "Vzz_1e21_V_per_m2": -1.45, "asymmetry": 0.01, "Vzz_axis": "towards a neighbouring Ni"}, "Sn2": {"isomer_shift_mm_per_s": 1.49, "quadrupole_splitting_mm_per_s": -0.16, "Vzz_1e21_V_per_m2": 1.96, "asymmetry": 0.27, "Vzz_axis": "towards a neighbouring Pt"}, "Sn3": {"isomer_shift_mm_per_s": 1.49, "quadrupole_splitting_mm_per_s": 0.29, "Vzz_1e21_V_per_m2": -3.24, "asymmetry": 0.75, "Vzz_axis": "at 24° to its shortest bond (to Ni)"}, "Sn4": {"isomer_shift_mm_per_s": 1.49, "quadrupole_splitting_mm_per_s": 0.22, "Vzz_1e21_V_per_m2": 2.28, "asymmetry": 0.98}, "Sn5": {"isomer_shift_mm_per_s": 1.5, "quadrupole_splitting_mm_per_s": -0.24, "Vzz_1e21_V_per_m2": 2.8, "asymmetry": 0.28, "Vzz_axis": "towards a neighbouring Pt"}, "Sn6": {"isomer_shift_mm_per_s": 1.48, "quadrupole_splitting_mm_per_s": 0.22, "Vzz_1e21_V_per_m2": -2.49, "asymmetry": 0.64, "Vzz_axis": "along b"}, "Sn7": {"isomer_shift_mm_per_s": 1.46, "quadrupole_splitting_mm_per_s": -0.06, "Vzz_1e21_V_per_m2": 0.69, "asymmetry": 0.65, "Vzz_axis": "towards a neighbouring Pt"}, "Sn8": {"isomer_shift_mm_per_s": 1.49, "quadrupole_splitting_mm_per_s": -0.24, "Vzz_1e21_V_per_m2": 2.86, "asymmetry": 0.06, "Vzz_axis": "towards a neighbouring Pt"}}, "mean_isomer_shift_mm_per_s": 1.48}, "structure": {"cell": {"a": 7.426, "b": 4.276, "c": 14.199, "beta": 99.83}, "sites": [["Ti", "1a", 0, 0, 0], ["Ti", "1a", 0.2443, 0, 0.7514], ["Ti", "1a", 0.4924, 0, 0.502], ["Ti", "1a", 0.7455, 0, 0.2429], ["Ti", "1b", 0.0009, 0.5, 0.5023], ["Ti", "1b", 0.2437, 0.5, 0.2429], ["Ti", "1b", 0.4983, 0.5, 0.0023], ["Ti", "1b", 0.7536, 0.5, 0.7538], ["Ni", "1a", 0.1845, 0, 0.5647], ["Ni", "1a", 0.6855, 0, 0.0619], ["Ni", "1a", 0.9387, 0, 0.8153], ["Ni", "1b", 0.1849, 0.5, 0.0607], ["Pt", "1a", 0.431, 0, 0.3083], ["Pt", "1b", 0.4354, 0.5, 0.8145], ["Pt", "1b", 0.6852, 0.5, 0.5655], ["Pt", "1b", 0.9346, 0.5, 0.3087], ["Sn", "1a", 0.1232, 0, 0.3817], ["Sn", "1a", 0.3694, 0, 0.1159], ["Sn", "1a", 0.6367, 0, 0.88], ["Sn", "1a", 0.8852, 0, 0.6315], ["Sn", "1b", 0.1141, 0.5, 0.878], ["Sn", "1b", 0.36, 0.5, 0.6233], ["Sn", "1b", 0.622, 0.5, 0.3751], ["Sn", "1b", 0.8705, 0.5, 0.1159]], "relaxed_in": "r²SCAN", "starting_structure": "a calculated one from the Open Quantum Materials Database"}, "ground_state": {"method": "r²SCAN", "program": "dft", "energy_above_hull_meV_per_atom": 16, "magnetic_order": "none"}, "notes_on_the_results": {"notes": ["At Sn4 the asymmetry is so near 1 that the quadrupole splitting and Vzz have no sign.", "By Löwdin's projections, Sn3's valence shell holds 1.44 s and 3.24 p electrons, of which the p orbital along the axis of Vzz holds 1.10 electrons, and the two across it 1.07 each on average; Sn5's valence shell holds 1.44 s and 3.29 p electrons, of which the p orbital along the axis of Vzz holds 1.08 electrons, and the two across it 1.11 each on average; Sn8's valence shell holds 1.44 s and 3.30 p electrons, of which the p orbital along the axis of Vzz holds 1.08 electrons, and the two across it 1.11 each on average. These counts move charge from anions to cations, so they compare only between sites with like neighbours, and to about 0.03 electron. In our tests an imbalance of under 0.2 electron followed the gradient poorly. In a few test crystals an s electron was worth about +3.6 mm/s of shift, and a p electron −0.4."]}, "run_times": {"this_property": ["r²SCAN single point with electric field gradients (24 atoms, 100 k-points): 56 s on 16 vCPUs (AMD EPYC).", "r²SCAN single point (24 atoms, 100 k-points): 78 s on 16 vCPUs (AMD EPYC).", "Together these used 36 vCPU-minutes."]}}